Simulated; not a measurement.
{"formula": "BaCu2In", "space_group": "R-3m", "property": "Bader charges", "method": {"name": "r²SCAN, with Bader's analysis of the density", "program": "our DFT code", "known_error": "In our tests on over 100 crystals, our DFT code's and VASP's mean charges of an element differed by 0.01 e in the median, and by about 0.3 e at most, in perchlorates, where our DFT code's match a calculation with all the electrons."}, "notes": ["A Bader charge is not an oxidation state: in a salt it's usually smaller, and in an alloy it also counts how the atoms share the space.", "Our own script averages the atoms' charges, and gives any maximum of the density on a bond between two like atoms of a non-metal or metalloid to those atoms.", "Electrons between the atoms, as in an electride, count as an atom's unless the density has a maximum there."], "values": {"mean_charges_e": {"Ba": 1.2, "Cu": -0.45, "In": -0.31}, "mean_basin_volumes_Å3": {"Ba": 31.5, "Cu": 20.2, "In": 28.7}}, "structure": {"cell": {"a": 4.517, "c": 17.081}, "sites": [["Ba", "3a", 0, 0, 0], ["Cu", "6c", 0, 0, 0.186], ["In", "3b", 0, 0, 0.5]], "relaxed_in": "r²SCAN", "starting_structure": "a calculated one from the Alexandria database"}, "ground_state": {"method": "r²SCAN", "program": "our DFT code", "energy_above_hull_meV_per_atom": 86, "magnetic_order": "none"}, "run_times": {"this_property": ["Our DFT code, r²SCAN single point with Bader charges (4 atoms, 2,560 k-points): 40 s on 4 vCPUs (Intel Xeon)."]}}